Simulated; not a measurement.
{"formula": "Hf2InC", "space_group": "P6_3/mmc", "property": "the elastic constants, and the bulk, shear and Young's moduli, in a hybrid", "method": {"name": "small strains in a hybrid, starting from the crystal as relaxed in PBE0", "program": "dft", "run_in": "PBE0", "as_run": ["The DFT code strained the relaxed crystal in PBE0. Its stresses are corrected for a coarse k-mesh by runs of r²SCAN. r²SCAN has next to no gap there, so a second coarse mesh checks that correction. With unscreened exchange a metal's shear constants may be further off."], "in_general": "The crystal is strained slightly along each independent direction, in the hybrid that relaxed it and its own magnetic order. Each cell's atoms are relaxed on a coarse k-mesh, and r²SCAN's change of stress on a fine one corrects for that, except in a magnetic or correlated insulator, or where a strain nearly closes r²SCAN's gap. The moduli are Hill's means at 0 K. The DFT code relaxes the crystal and each strained cell's atoms, and gives the stresses. Our own scripts combine them and fit the constants.", "caveats": ["Those differ slightly, which adds to the error of any difference between the runs, and can by itself fail a check."]}, "caution": "Some of these results are doubtful; see the notes after them.", "values": {"bulk_modulus_in_GPa": 141, "shear_modulus_in_GPa": 110, "Young's_modulus_in_GPa": 262}, "structure": {"cell": {"a": 3.316, "c": 14.808}, "sites": [["Hf", "4f", "1/3", "2/3", 0.582], ["In", "2c", "1/3", "2/3", 0.25], ["C", "2a", 0, 0, 0]], "relaxed_in": "PBE0", "starting_structure": "a calculated one from the Materials Project"}, "notes_on_the_results": {"notes": ["The DFT code strained the relaxed crystal in PBE0. Its stresses are corrected for a coarse k-mesh by runs of r²SCAN. r²SCAN has next to no gap there, so a second coarse mesh checks that correction. With unscreened exchange a metal's shear constants may be further off.", "Elastic constants in GPa (atoms relaxed under strains of about 2%, x along a and y in the plane of a and b): C₁₁ = 310, C₁₂ = 60.4, C₁₃ = 64.4, C₃₃ = 276, C₄₄ = 96.1.", "A polycrystal, by Hill's mean: bulk modulus 141 GPa, shear modulus 110 GPa, Young's modulus 262 GPa, Poisson's ratio 0.19.", "With 128 k-points on the coarse mesh in place of 98, the bulk and shear moduli are 142 and 104 GPa, and single strains' stiffnesses move by up to 10%.", "Held at PBE0's lattice and not its own, and with its atoms relaxed, r²SCAN gives a bulk modulus of 137 GPa and a shear modulus of 100 GPa."], "on_the_method": {"caveats": ["With 128 k-points on the coarse mesh in place of 98, the bulk and shear moduli are 142 and 104 GPa, and single strains' stiffnesses move by up to 10%."]}}, "run_times": {"this_calculation": ["r²SCAN relaxation in a fixed cell for the elastic constants, 5 runs (8 atoms, 2,000 k-points): from 18 s (3 steps) to 2.0 min (5 steps) on 16 vCPUs, summing to 4.9 min.", "PBE0 relaxation in a fixed cell for the elastic constants, 4 runs (8 atoms, 98 k-points): from 58 s (3 steps) to 2.7 min (4 steps) on 16 vCPUs, summing to 7.4 min.", "r²SCAN single point for the elastic constants, 8 runs (8 atoms): from 5 s (98 k-points) to 18 s (128 k-points) on 4 vCPUs, summing to 1.8 min.", "r²SCAN single point for the elastic constants, 2 runs (8 atoms, 2,000 k-points): 14 to 38 s each on 4 vCPUs.", "r²SCAN single point for the elastic constants, 2 runs (8 atoms, 2,000 k-points): 43 to 48 s each on 16 vCPUs.", "PBE0 single point for the elastic constants, 4 runs (8 atoms, 128 k-points): 29 to 92 s each on 16 vCPUs, summing to 3.6 min.", "Together these used 4.8 vCPU-hours."]}}